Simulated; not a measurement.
{"formula": "CsRbK2OCl2", "space_group": "I4mm", "property": "Bader charges", "method": {"name": "r²SCAN+rVV10, with Bader's analysis of the density", "program": "our DFT code", "known_error": "In our tests on over 100 crystals, our DFT code's and VASP's mean charges of an element differed by 0.01 e in the median, and by about 0.3 e at most, in perchlorates, where our DFT code's match a calculation with all the electrons."}, "notes": ["A Bader charge is not an oxidation state: in a salt it's usually smaller, and in an alloy it also counts how the atoms share the space.", "Our own script averages the atoms' charges, and gives any maximum of the density on a bond between two like atoms of a non-metal or metalloid to those atoms.", "The remaining notes are on the crystal's structure and ground state.", "The gap in r²SCAN+rVV10 is typically 20 to 30% too narrow, by our tests."], "values": {"mean_charges_e": {"Cs": 0.8, "Rb": 0.83, "K": 0.8, "O": -1.49, "Cl": -0.87}, "mean_basin_volumes_Å3": {"Cs": 39.7, "Rb": 31.0, "K": 20.4, "O": 18.7, "Cl": 40.0}}, "structure": {"cell": {"a": 5.092, "c": 16.806}, "sites": [["Cs", "2a", 0, 0, 0], ["Rb", "2a", 0, 0, 0.3201], ["K", "4b", 0, 0.5, 0.1614], ["O", "2a", 0, 0, 0.1624], ["Cl", "2a", 0, 0, 0.5255], ["Cl", "2a", 0, 0, 0.7899]], "relaxed_in": "r²SCAN+rVV10", "starting_structure": "a calculated one from the Open Quantum Materials Database"}, "ground_state": {"method": "r²SCAN+rVV10", "program": "our DFT code", "energy_above_hull_meV_per_atom": 19, "magnetic_order": "none"}, "notes_on_the_results": {"notes": ["The basins leave out 3% of the cell, where the density is under 0.001 electrons per bohr³."]}, "run_times": {"this_property": ["Our DFT code, r²SCAN+rVV10 single point with Bader charges (7 atoms, 200 k-points): 19 s on 4 vCPUs (Intel Xeon)."]}}